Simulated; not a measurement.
{"formula": "SrV2(PO4)2·2H2O", "space_group": "C2/m", "property": "orbital make-up of the electronic states", "method": {"name": "r²SCAN+U (U = 1 eV on V), with Löwdin's projections of the states", "program": "our DFT code", "known_error": "In our tests on eleven compounds of Cr to Ni, VASP's U, which acts on other orbitals than our DFT code's, gave the d states 1 to 9 points more of the valence edge, in one made the lowest empty state another band's, and moved the d states' centre up by up to 0.4 eV and the anion's p down by up to 0.6 in the five where those were compared, while another choice of orbitals often changes a share by 10 to 60% of itself."}, "notes": ["Our DFT code projects the states on free atoms' orbitals, made orthogonal by Löwdin's method, and our own script averages over energy, so counts and shares are approximate.", "A shell's centre is the mean energy of the middle 80% of its filled states, over all its element's atoms, and its marks are the means around their 10% and 90% points. Its count includes its share of the bonds, so a formally empty shell has one too.", "Energies are from the valence-band top, and states are counted down to −12 eV. A shell may have gaps between its marks, so its centre is a mean and needn't be a level. Weight in a distant band can pull a mark far out, and the centre too.", "The U lowers the filled states of the shell that it acts on and raises the empty ones, so these figures depend on its size.", "The shares of the highest filled and the lowest empty state are means over any states that are degenerate with them. Those within 0.3 eV can differ, since a flatter band nearby can outweigh that state.", "The empty d shell of Sr is projected on for the shares, and not for the counts.", "The d shell of Sr is wide enough to take in part of the neighbours' states, so its weight in the filled states can be too high.", "The remaining notes are on the crystal's structure and ground state.", "In our tests on oxides, the gap in r²SCAN with a U missed measured ones by 0.5 eV on average, and was about as often too wide as too narrow.", "r²SCAN+U can choose the wrong magnetic order, or give one to a crystal that really has none."], "caution": "Some of these results are doubtful; see the notes after them.", "structure": {"cell": {"a": 9.052, "b": 6.045, "c": 7.578, "beta": 114.53}, "sites": [["Sr", "2a", 0, 0, 0], ["V", "4f", 0.25, 0.25, 0.5], ["H", "4i", 0.0733, 0, 0.6425], ["H", "4i", 0.2498, 0, 0.7976], ["P", "4i", 0.4117, 0, 0.2168], ["O", "4i", 0.1823, 0, 0.6486], ["O", "4i", 0.2911, 0, 1.0045], ["O", "4i", 0.3058, 0, 0.3364], ["O", "8j", 0.0189, 0.2901, 0.2644]], "relaxed_in": "r²SCAN+U (U = 1 eV on V)", "starting_structure": "a calculated one from the Open Quantum Materials Database"}, "values": {"filled_shells": {"V 3d": {"electrons_per_atom": 3.5, "centre_eV": -1.0, "lower_mark_eV": -6.3, "upper_mark_eV": -0.1}, "H 1s": {"electrons_per_atom": 0.4, "centre_eV": -10.46, "lower_mark_eV": -11.4, "upper_mark_eV": -7.9}, "P 3p": {"electrons_per_atom": 1.1, "centre_eV": -7.62, "lower_mark_eV": -8.8, "upper_mark_eV": -5.5}, "O 2p": {"electrons_per_atom": 5.1, "centre_eV": -5.82, "lower_mark_eV": -9.7, "upper_mark_eV": -3.4}}, "shares_within_0.3_eV_of_the_valence_band_top_percent": {"V 3d": 89, "O 2p": 9, "the rest": 1}, "shares_within_0.3_eV_of_the_conduction_band_bottom_percent": {"H 1s": 13, "V 3d": 6, "O 2p": 4, "Sr 4d": 1, "P 3p": 1, "the rest": 76}, "shares_of_the_highest_filled_state_percent": {"V 3d": 86, "O 2p": 13, "the rest": 1}, "shares_of_the_lowest_empty_state_percent": {"H 1s": 12, "V 3d": 5, "O 2p": 2, "the rest": 80}}, "ground_state": {"method": "r²SCAN+U", "program": "our DFT code", "energy_above_hull_meV_per_atom": 25, "magnetic_order": "antiferromagnetic"}, "notes_on_the_results": {"notes": ["What a shell has below the lowest energy that is counted, as in the 2s bands of N, O and F, is left out, so its count can be short. That limit may run through a band here, so the marks and centres of H 1s may depend on it.", "The rest of the states lies in shells that aren't named, such as most elements' outer s, or in no orbital, as between the atoms. At the conduction-band bottom it is so large that the named shells are a poor description. Most metals' empty p shells aren't projected on, so their neighbours' counts and shares take in part of that weight."]}, "run_times": {"this_property": ["Our DFT code, r²SCAN+U single point with density of states, 2 runs (19 atoms, 100 k-points, 1,152-point k-mesh for the density of states, spin-polarised): 2.0 to 3.5 min each on 16 vCPUs (Intel Xeon).", "Of these, the runs added for the analysis of the shells (methods run: r²SCAN+U) used 33 vCPU-minutes.", "Of these, the runs added for the analysis of the band edges (methods run: r²SCAN+U) used 55 vCPU-minutes.", "A calculation may also rest on runs that weren't added for it."]}}